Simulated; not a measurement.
{"material": "amorphous Si₆₅B₂₉Y₆ oxynitride with 38% N", "family": "silicate glasses and oxynitrides", "design": {"base": "Si", "second": "B", "second_percent": 29, "third": "Y", "third_percent": 6, "fourth": null, "fourth_percent": 0, "nitrogen": 38}, "nominal_atomic_percent": {"B": 11.45, "N": 23.0, "O": 37.53, "Si": 25.66, "Y": 2.37}, "method": "One cell of this glass, which learned potentials quenched from the melt and DFT then relaxed. One cell's values scatter about the glass's. Springs kept the hot anions from pairing. So fast a quench leaves more disorder than a real glass has, and the composition may really crystallise or unmix. VASP then calculated the cells in r²SCAN+rVV10 at one k-point, without spin. A cell counts as relaxed if no force is over 0.15 eV/Å. A learned potential proposes how the ions follow a strain or a field, and directions in which it slides are pinned. That can leave one cell's modulus a fifth too high. The moduli are Voigt's averages, an upper bound. Neighbours are counted within 1.32 times the cation's usual distance to its three nearest anions, and their means are over the cations. The mean bond length averages each kind of bond's median. The formation energy is from the elements' crystals and molecules, whose runs had their own cutoff and k-meshes, with no correction. The electrons' responses are plain r²SCAN's. The spectrum is of independent electrons on a finer mesh, with the empty bands raised by HSE06's shift. Tauc's line is fitted where α is 30,000 to 200,000 per cm, and no gap is given where it ends well below the cells' lowest transitions. The index is at 633 nm, from ε∞ in a finite field, with that spectrum's dispersion.", "check_against_measurements": {"summary": "Against measurements on dense films and bulk glasses of oxides and oxynitrides, this method's mean error, and its root-mean-square error in a change, were: density 1% low and 5% (45 cases); Young's modulus 18% low and 21% (29 cases); index 1% high and 3% (34 cases); dielectric constant κ 3% low and 37% (76 cases); Tauc gap 13% low and 23% (31 cases, and 1 with no value). Over amorphous materials of all sorts, they were 1% high and 2% for 50 bond lengths, and 1% high and 13% for 53 coordination numbers. No formation energy or thermal conductivity was compared.", "properties": {"density": {"bar": "met", "least_change_taken_as_resolved": "12%"}, "Young's modulus": {"bar": "missed, with an error in a change of 21% (23% among films), against a bar of 11% and 64% for predicting no change", "least_change_taken_as_resolved": "26%"}, "refractive index": {"bar": "missed, with an error in a change of 4.1% among films, against a bar of 3.5% and 19% for predicting no change", "least_change_taken_as_resolved": "7%"}, "dielectric constant κ": {"bar": "missed, with an error in a change of 37% (45% among films), against a bar of 15% and 90% for predicting no change", "least_change_taken_as_resolved": "57%"}, "Tauc gap": {"bar": "missed, with an error in a change of 23%, against a bar of 9% and 39% for predicting no change", "least_change_taken_as_resolved": "26%"}, "mean bond length": {"bar": "missed, with an error in a change of 2.7% among films, against a bar of 2% and 22% for predicting no change", "least_change_taken_as_resolved": "4%"}, "mean coordination number": {"bar": "missed, with an error in a change of 13% (15% among films), against a bar of 10% and 69% for predicting no change", "least_change_taken_as_resolved": "17%"}}}, "caution": "Some of these results are doubtful; see the notes after them.", "atoms_in_the_cell": {"B": 12, "N": 23, "O": 38, "Si": 25, "Y": 3}, "density_g_per_cm3": 2.694, "youngs_modulus_gpa": 103.843, "mean_coordination": 3.875, "mean_bond_length_angstrom": 1.717, "formation_energy_ev_per_atom": -2.13, "static_dielectric_constant": 6.176, "refractive_index": 1.724, "tauc_gap_ev": 5.03, "bulk_modulus_gpa": 70.013, "shear_modulus_gpa": 41.444, "electronic_dielectric_constant": 2.908, "hse06_gap_between_levels_at_gamma_ev": 4.477, "failures": [], "structure_from_the_learned_potential": {"cubic_cell_side_angstrom": 10.784, "positions_angstrom": {"B": [[6.33, 1.964, 4.483], [1.229, 9.634, 7.016], [4.798, 6.707, 3.999], [4.524, 6.058, 7.457], [4.84, 1.477, 2.395], [6.948, 5.699, 3.589], [0.872, 3.982, 5.492], [7.372, 5.636, 1.322], [1.192, 5.213, 3.413], [3.183, 0.195, 4.808], [2.348, 9.485, 2.745], [9.72, 4.811, 0.889]], "N": [[3.267, 9.852, 3.767], [2.461, 5.614, 3.008], [6.012, 2.454, 10.071], [2.774, 1.55, 4.73], [3.871, 10.313, 5.966], [1.442, 7.31, 9.815], [1.148, 3.869, 4.1], [7.198, 0.938, 5.01], [5.673, 5.518, 4.225], [2.453, 8.384, 1.713], [0.677, 5.87, 7.656], [9.759, 10.77, 1.187], [1.924, 10.658, 7.774], [1.657, 3.516, 6.587], [5.496, 2.081, 3.386], [0.908, 9.929, 10.404], [3.878, 1.242, 1.548], [10.514, 7.999, 0.81], [9.017, 2.141, 6.932], [8.738, 9.131, 4.571], [3.434, 6.573, 7.846], [5.716, 5.454, 7.008], [4.525, 10.671, 8.911]], "O": [[7.113, 7.388, 8.51], [7.207, 4.784, 9.109], [10.753, 5.803, 3.186], [4.359, 7.483, 5.039], [7.041, 6.482, 2.396], [10.76, 5.256, 0.118], [6.437, 1.338, 7.62], [2.954, 3.514, 0.773], [6.523, 3.108, 5.465], [9.51, 6.941, 9.219], [8.15, 5.29, 4.017], [8.54, 5.741, 7.031], [1.126, 10.182, 2.724], [4.019, 3.816, 5.457], [0.198, 9.853, 6.117], [1.26, 1.774, 1.626], [7.061, 0.288, 9.997], [2.203, 1.478, 9.962], [6.515, 4.744, 0.806], [1.524, 8.323, 7.218], [10.382, 4.576, 5.728], [7.738, 1.843, 1.378], [7.484, 10.459, 2.717], [8.945, 8.818, 7.34], [10.163, 7.251, 5.613], [10.544, 0.907, 8.902], [10.653, 3.499, 8.623], [9.668, 3.722, 1.608], [8.808, 9.276, 9.879], [2.207, 4.424, 9.271], [4.572, 7.115, 2.717], [6.001, 9.301, 4.511], [3.704, 1.862, 7.314], [8.683, 5.805, 0.973], [9.804, 1.332, 3.13], [8.715, 2.417, 9.773], [3.286, 6.093, 0.549], [4.661, 4.705, 9.759]], "Si": [[8.563, 0.693, 2.123], [9.705, 8.843, 5.901], [8.54, 8.161, 8.744], [1.461, 8.47, 0.316], [7.384, 10.11, 4.321], [5.511, 4.466, 5.584], [0.255, 0.621, 2.168], [1.151, 4.259, 8.069], [6.103, 4.113, 10.099], [3.132, 6.793, 2.017], [7.189, 5.854, 7.913], [10.055, 9.548, 0.09], [7.527, 1.702, 6.533], [1.239, 0.364, 9.237], [3.631, 0.193, 7.566], [2.616, 1.883, 0.667], [4.418, 9.134, 4.859], [1.862, 7.055, 8.149], [10.672, 6.769, 10.33], [3.223, 4.736, 10.469], [3.0, 2.562, 6.074], [9.675, 2.221, 8.46], [7.492, 1.753, 10.555], [5.791, 0.894, 9.09], [10.112, 5.934, 6.603]], "Y": [[3.166, 3.342, 3.23], [9.656, 3.647, 3.716], [9.298, 7.299, 3.047]]}}, "structure_relaxed_by_dft": {"cubic_cell_side_angstrom": 10.773, "positions_angstrom": {"B": [[6.319, 1.958, 4.476], [1.224, 9.639, 7.01], [4.782, 6.691, 3.996], [4.526, 6.06, 7.451], [4.854, 1.47, 2.379], [6.926, 5.666, 3.581], [0.884, 3.975, 5.482], [7.358, 5.62, 1.307], [1.21, 5.208, 3.403], [3.173, 0.186, 4.814], [2.357, 9.481, 2.738], [9.717, 4.795, 0.871]], "N": [[3.265, 9.836, 3.769], [2.482, 5.615, 3.004], [6.009, 2.44, 10.059], [2.771, 1.543, 4.739], [3.864, 10.286, 5.976], [1.447, 7.313, 9.8], [1.171, 3.867, 4.095], [7.193, 0.937, 5.003], [5.655, 5.5, 4.22], [2.46, 8.385, 1.711], [0.682, 5.871, 7.638], [9.748, 10.769, 1.186], [1.921, 10.655, 7.775], [1.651, 3.505, 6.589], [5.486, 2.097, 3.383], [0.904, 9.933, 10.397], [3.865, 1.26, 1.553], [10.508, 7.996, 0.807], [8.989, 2.173, 6.937], [8.73, 9.125, 4.562], [3.432, 6.572, 7.837], [5.721, 5.451, 7.006], [4.534, 10.645, 8.912]], "O": [[7.104, 7.374, 8.516], [7.212, 4.772, 9.103], [10.752, 5.796, 3.169], [4.332, 7.464, 5.04], [7.04, 6.46, 2.392], [10.762, 5.253, 0.112], [6.427, 1.311, 7.611], [2.957, 3.528, 0.76], [6.511, 3.099, 5.477], [9.507, 6.936, 9.2], [8.126, 5.238, 4.013], [8.534, 5.738, 7.012], [1.131, 10.183, 2.718], [4.011, 3.81, 5.466], [0.193, 9.859, 6.106], [1.258, 1.786, 1.623], [7.062, 0.28, 10.009], [2.189, 1.494, 9.945], [6.491, 4.722, 0.808], [1.516, 8.327, 7.21], [10.38, 4.579, 5.707], [7.721, 1.849, 1.394], [7.462, 10.443, 2.712], [8.931, 8.819, 7.334], [10.154, 7.253, 5.602], [10.516, 0.906, 8.887], [10.635, 3.507, 8.624], [9.669, 3.712, 1.607], [8.792, 9.264, 9.878], [2.205, 4.433, 9.253], [4.582, 7.12, 2.714], [5.993, 9.28, 4.521], [3.706, 1.854, 7.322], [8.668, 5.779, 0.945], [9.791, 1.326, 3.14], [8.715, 2.421, 9.791], [3.3, 6.103, 0.533], [4.658, 4.695, 9.719]], "Si": [[8.547, 0.689, 2.127], [9.692, 8.847, 5.896], [8.528, 8.155, 8.737], [1.463, 8.47, 0.314], [7.372, 10.095, 4.318], [5.503, 4.461, 5.59], [0.258, 0.631, 2.167], [1.142, 4.261, 8.062], [6.094, 4.101, 10.082], [3.145, 6.794, 2.006], [7.188, 5.845, 7.907], [10.041, 9.543, 0.091], [7.507, 1.719, 6.525], [1.225, 0.375, 9.228], [3.632, 0.182, 7.571], [2.614, 1.897, 0.658], [4.407, 9.113, 4.864], [1.864, 7.057, 8.135], [10.67, 6.768, 10.313], [3.224, 4.747, 10.443], [2.992, 2.553, 6.082], [9.655, 2.23, 8.461], [7.486, 1.752, 10.558], [5.797, 0.882, 9.091], [10.108, 5.93, 6.587]], "Y": [[3.187, 3.321, 3.215], [9.651, 3.639, 3.709], [9.296, 7.276, 3.065]]}}, "notes_on_the_results": {"known_limit": "Over the 6 cells of amorphous Si₆₅B₂₉Y₆ oxynitride with 38% N, 6 of the 69 B atoms have only two neighbours. The learned potential's fast quench often leaves such atoms, so boron's coordination here, and the properties that depend on it, needn't be a real glass's."}, "run_times": ["melt and quench on the learned potential PET-MAD-S 1.6 (with VASP's single points, to correct its pressure), 6 runs (99 to 104 atoms): 7,289 to 7,922 s each on 4 vCPUs (AMD EPYC).", "r²SCAN+rVV10 relaxation in VASP, 6 runs (99 to 104 atoms): 202 to 665 s each on 16 vCPUs (AMD EPYC, Intel Xeon).", "r²SCAN response to a field in VASP, 4 runs (99 to 101 atoms): 1,234 to 2,147 s each on 16 vCPUs (AMD EPYC).", "r²SCAN+rVV10 force constants in VASP, 4 runs (99 to 101 atoms): 417 to 691 s each on 16 vCPUs (AMD EPYC, Intel Xeon).", "r²SCAN+rVV10 elastic constants in VASP, 6 runs (99 to 104 atoms): 580 to 1,120 s each on 16 vCPUs (AMD EPYC, Intel Xeon).", "HSE06 levels in VASP, 4 runs (99 to 101 atoms): 106 to 188 s each on 16 vCPUs (AMD EPYC, Intel Xeon).", "r²SCAN optical spectrum in VASP, 4 runs (99 to 101 atoms): 349 to 516 s each on 16 vCPUs (AMD EPYC, Intel Xeon)."]}